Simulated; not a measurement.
{"material": "In(101) on ScN(001) (rock salt structure)", "family": "metal films on covalent crystals", "design": {"metal": "In(101)", "substrate": "ScN(001)"}, "interface": "In(101) on ScN(001) (rock salt structure)", "metal_structure": "body-centred tetragonal", "model": "A clean film on a clean face, at 0 K. It is strained to a common cell with at least six of its atoms to a layer, and never to a smaller one or a multiple of that, even where the two lattices match, so it usually meets the face at many different sites. The work of adhesion is the work to part them, or twice the metal's surface energy if that is less. The contact angle follows from it by the Young–Dupré equation.", "method": "r²SCAN+rVV10 with PAW at 450 eV, in the DFT code. The learned potential PET-MAD searched for the face's reconstruction and the film's placing, and DFT relaxed the lowest that it found, with the ceramic's lower half held and the film's outer layers rigid. There is no dipole correction. Each material's crystal and surface energy, and an insulator's band edges, were calculated once beforehand, and aren't among this design's timed runs.", "check_against_measurements": {"summary": "This method failed its check. The work of adhesion was compared with published wetting, mostly read at second hand. Nearly all is of liquid drops, whose works were divided by 0.78, the median ratio of the liquids' measured tensions to the calculated surface energies. On 27 pairs, changes were 0.65 J/m² off, where 0.45 was allowed and predicting none gives 0.61, and the values were 0.7 J/m² too high on average, perhaps because the measured faces were oxidised. Changes of metal on one crystal were 0.44 off, against 0.70, and changes of crystal 0.92, against 0.36. The angle was not scored, and the height and the barrier are unchecked. Only six of the listed crystals were compared, and no film of Sb, Bi or a compound.", "properties": {}}, "warnings": ["A barrier below about 1 eV may be no barrier at all, since r²SCAN's Fermi level stops near its own conduction edge, which lies up to 0.8 eV below HSE06's."], "caution": "Some of these results are doubtful; see the notes after them.", "work_of_adhesion_J_per_m2": 1.03, "work_to_part_J_per_m2": 1.05, "work_to_part_before_sides_relax_J_per_m2": 1.26, "work_to_part_by_PET_MAD_J_per_m2": 0.71, "given_back_as_sides_relax_J_per_m2": {"film": 0.19, "ceramic": 0.02}, "contact_angle_degrees": 0, "metal_surface_energy_J_per_m2": 0.52, "ceramic_surface_energy_mean_of_both_faces_J_per_m2": 1.58, "first_layer_above_highest_ceramic_atom_angstrom": 2.52, "first_layer_to_nearest_ceramic_atom": {"In–Sc": {"least_angstrom": 3.09, "mean_angstrom": 3.27, "film_atoms": 12, "film_atoms_near_the_least": 11, "near_means_within_angstrom": 0.35}, "In–N": {"least_angstrom": 2.41, "mean_angstrom": 2.6, "film_atoms": 12, "film_atoms_near_the_least": 11, "near_means_within_angstrom": 0.35}}, "in_the_top_angstrom_of_a_cell_of_the_bare_face": "1 N and 1 Sc", "area_angstrom2": 110.8, "film_principal_strains": [-0.0007, -0.0269], "angle_as_laid_between_film_shortest_in_plane_bond_and_face_shortest_repeat_degrees": 41.6, "k_mesh": [3, 3, 1], "electron_barrier_with_HSE06_edges_eV": -0.38, "ceramic_HSE06_gap_on_its_mesh_eV": 0.91, "barrier_range_over_the_middle_atoms_eV": 0.33, "barrier_definition": "The bulk's HSE06 conduction edge, lined up on the electrostatic potential at the slab's middle atoms, less the slab's r²SCAN+rVV10 Fermi level. The range is the span of those atoms' line-ups. That span is between single sites of a thin, relaxed slab, and isn't the mean's error. In 173 test designs the innermost atoms alone moved the mean by at most about 0.25 eV.", "bulk_HSE06_and_r2SCAN_edges_seconds_on_16_CPUs": 4, "crystals": ["ScN is indexed in Fm-3m, with a = 4.489 Å, as DFT relaxed it. It started from the Crystallography Open Database's entry 1539297, which PET-MAD relaxed first."], "structure_relaxed_by_PET_MAD": {"cell_angstrom": [[3.174, 9.523, 0.0], [-9.523, 6.349, 0.0], [0.0, 0.0, 28.779]], "elements": ["Sc", "Sc", "Sc", "Sc", "Sc", "Sc", "Sc", "Sc", "Sc", "Sc", "Sc", "N", "N", "N", "N", "N", "N", "N", "N", "N", "N", "N", "Sc", "Sc", "Sc", "Sc", "Sc", "Sc", "Sc", "Sc", "Sc", "Sc", "Sc", "N", "N", "N", "N", "N", "N", "N", "N", "N", "N", "N", "Sc", "Sc", "Sc", "Sc", "Sc", "Sc", "Sc", "Sc", "Sc", "Sc", "Sc", "N", "N", "N", "N", "N", "N", "N", "N", "N", "N", "N", "Sc", "Sc", "Sc", "Sc", "Sc", "Sc", "Sc", "Sc", "Sc", "Sc", "Sc", "N", "N", "N", "N", "N", "N", "N", "N", "N", "N", "N", "In", "In", "In", "In", "In", "In", "In", "In", "In", "In", "In", "In", "In", "In", "In", "In", "In", "In", "In", "In", "In", "In", "In", "In", "In", "In", "In", "In", "In", "In", "In", "In", "In", "In", "In", "In", "In", "In", "In", "In", "In", "In", "In", "In", "In", "In", "In", "In"], "positions_angstrom": [[-4.761, 7.936, 5.506], [-4.761, 11.11, 5.506], [-4.761, 14.284, 5.506], [-1.587, 4.761, 5.506], [-1.587, 7.936, 5.506], [-1.587, 11.11, 5.506], [-4.761, 4.761, 5.506], [-7.936, 7.936, 5.506], [-7.936, 11.11, 5.506], [1.587, 7.936, 5.506], [-1.587, 1.587, 5.506], [-6.349, 6.349, 5.5], [-6.349, 9.523, 5.5], [-6.349, 12.698, 5.5], [-3.174, 3.175, 5.5], [-3.174, 6.349, 5.5], [-3.174, 9.523, 5.5], [-3.174, 12.698, 5.5], [-0.0, 0.0, 5.5], [-0.0, 3.175, 5.5], [-0.0, 6.349, 5.5], [-0.0, 9.523, 5.5], [-6.349, 6.349, 7.69], [-6.349, 9.523, 7.69], [-6.349, 12.697, 7.69], [-3.174, 3.174, 7.69], [-3.174, 6.349, 7.69], [-3.174, 9.523, 7.69], [-3.174, 12.697, 7.69], [0.0, 0.0, 7.69], [0.0, 3.174, 7.69], [0.0, 6.349, 7.69], [0.0, 9.523, 7.69], [-4.762, 7.936, 7.69], [-4.762, 11.11, 7.69], [-4.762, 14.285, 7.69], [-1.587, 4.762, 7.69], [-1.587, 7.936, 7.69], [-1.587, 11.11, 7.69], [-4.762, 4.762, 7.69], [-7.936, 7.936, 7.69], [1.587, 4.762, 7.69], [1.587, 7.936, 7.69], [-1.587, 1.587, 7.69], [-4.762, 7.936, 9.927], [-4.761, 11.111, 9.921], [-4.762, 14.286, 9.929], [-1.588, 4.767, 9.917], [-1.585, 7.938, 9.919], [-1.584, 11.111, 9.918], [-4.763, 4.761, 9.927], [-7.936, 7.938, 9.927], [1.583, 4.764, 9.916], [1.583, 7.94, 9.92], [-1.586, 1.587, 9.918], [-6.349, 6.348, 9.983], [-6.349, 9.521, 9.963], [-6.348, 12.701, 9.958], [-3.177, 3.178, 9.955], [-3.179, 6.348, 9.964], [-3.176, 9.522, 9.956], [-3.175, 12.703, 9.966], [0.004, 0.003, 9.966], [0.002, 3.175, 9.956], [-0.001, 6.353, 9.953], [0.0, 9.525, 9.953], [-6.348, 6.348, 12.162], [-6.354, 9.537, 12.138], [-6.369, 12.686, 12.129], [-3.163, 3.164, 12.13], [-3.161, 6.345, 12.139], [-3.161, 9.532, 12.127], [-3.172, 12.685, 12.147], [-9.536, 6.356, 12.146], [-0.01, 3.196, 12.129], [-0.002, 6.352, 12.142], [-0.003, 9.524, 12.143], [-4.768, 7.932, 12.167], [-4.76, 11.108, 12.136], [-4.76, 14.287, 12.178], [-1.584, 4.765, 12.128], [-1.589, 7.938, 12.135], [-1.581, 11.107, 12.131], [-4.763, 4.764, 12.181], [-7.929, 7.938, 12.176], [1.581, 4.772, 12.13], [1.581, 7.942, 12.138], [-1.586, 1.596, 12.133], [-1.568, 7.926, 14.597], [-1.535, 4.782, 14.63], [1.539, 11.112, 14.6], [-1.59, 11.039, 14.607], [-4.58, 8.12, 14.56], [-4.538, 4.508, 14.616], [-5.024, 14.071, 14.568], [-4.77, 11.109, 14.609], [-6.387, 6.299, 15.923], [-8.004, 14.314, 14.597], [-7.926, 11.188, 14.645], [-8.151, 8.19, 14.61], [0.236, 5.415, 17.683], [-0.925, 2.293, 17.686], [1.247, 8.557, 17.658], [-1.761, 7.868, 17.713], [-2.912, 4.752, 17.74], [-0.822, 11.004, 17.72], [-3.953, 10.452, 17.632], [-4.758, 7.454, 18.044], [-2.818, 13.472, 17.911], [-6.128, 12.602, 17.813], [-7.251, 9.442, 17.76], [-8.507, 6.191, 17.956], [1.969, 7.23, 20.58], [0.911, 4.056, 20.58], [3.027, 10.404, 20.58], [-0.147, 9.611, 20.58], [-1.206, 6.436, 20.58], [-2.264, 3.262, 20.58], [-2.264, 11.992, 20.58], [-3.322, 8.817, 20.58], [-4.38, 5.643, 20.58], [-4.38, 14.372, 20.58], [-5.438, 11.198, 20.58], [-6.496, 8.024, 20.58], [0.068, 7.631, 23.279], [-0.99, 4.456, 23.279], [1.126, 10.805, 23.279], [-2.048, 10.011, 23.279], [-3.106, 6.837, 23.279], [-0.99, 13.186, 23.279], [-4.164, 12.392, 23.279], [-5.222, 9.218, 23.279], [-6.28, 6.044, 23.279], [-6.28, 14.773, 23.279], [-7.339, 11.599, 23.279], [-8.397, 8.424, 23.279]]}, "structure_relaxed_by_DFT": {"cell_angstrom": [[3.174, 9.523, 0.0], [-9.523, 6.349, 0.0], [0.0, 0.0, 28.779]], "elements": ["Sc", "Sc", "Sc", "Sc", "Sc", "Sc", "Sc", "Sc", "Sc", "Sc", "Sc", "N", "N", "N", "N", "N", "N", "N", "N", "N", "N", "N", "Sc", "Sc", "Sc", "Sc", "Sc", "Sc", "Sc", "Sc", "Sc", "Sc", "Sc", "N", "N", "N", "N", "N", "N", "N", "N", "N", "N", "N", "Sc", "Sc", "Sc", "Sc", "Sc", "Sc", "Sc", "Sc", "Sc", "Sc", "Sc", "N", "N", "N", "N", "N", "N", "N", "N", "N", "N", "N", "Sc", "Sc", "Sc", "Sc", "Sc", "Sc", "Sc", "Sc", "Sc", "Sc", "Sc", "N", "N", "N", "N", "N", "N", "N", "N", "N", "N", "N", "In", "In", "In", "In", "In", "In", "In", "In", "In", "In", "In", "In", "In", "In", "In", "In", "In", "In", "In", "In", "In", "In", "In", "In", "In", "In", "In", "In", "In", "In", "In", "In", "In", "In", "In", "In", "In", "In", "In", "In", "In", "In", "In", "In", "In", "In", "In", "In"], "positions_angstrom": [[-4.761, 7.936, 5.506], [-4.761, 11.11, 5.506], [-4.761, 14.284, 5.506], [-1.587, 4.761, 5.506], [-1.587, 7.936, 5.506], [-1.587, 11.11, 5.506], [-4.761, 4.761, 5.506], [-7.936, 7.936, 5.506], [-7.936, 11.11, 5.506], [1.587, 7.936, 5.506], [-1.587, 1.587, 5.506], [-6.349, 6.349, 5.5], [-6.349, 9.523, 5.5], [-6.349, 12.698, 5.5], [-3.174, 3.175, 5.5], [-3.174, 6.349, 5.5], [-3.174, 9.523, 5.5], [-3.174, 12.698, 5.5], [-0.0, 0.0, 5.5], [-0.0, 3.175, 5.5], [-0.0, 6.349, 5.5], [-0.0, 9.523, 5.5], [-6.349, 6.349, 7.69], [-6.349, 9.523, 7.69], [-6.349, 12.697, 7.69], [-3.174, 3.174, 7.69], [-3.174, 6.349, 7.69], [-3.174, 9.523, 7.69], [-3.174, 12.697, 7.69], [0.0, 0.0, 7.69], [0.0, 3.174, 7.69], [0.0, 6.349, 7.69], [0.0, 9.523, 7.69], [-4.762, 7.936, 7.69], [-4.762, 11.11, 7.69], [-4.762, 14.285, 7.69], [-1.587, 4.762, 7.69], [-1.587, 7.936, 7.69], [-1.587, 11.11, 7.69], [-4.762, 4.762, 7.69], [-7.936, 7.936, 7.69], [1.587, 4.762, 7.69], [1.587, 7.936, 7.69], [-1.587, 1.587, 7.69], [-4.763, 7.932, 9.935], [-4.761, 11.11, 9.93], [-4.761, 14.286, 9.938], [-1.587, 4.764, 9.925], [-1.586, 7.935, 9.927], [-1.584, 11.11, 9.926], [-4.764, 4.761, 9.936], [-7.934, 7.934, 9.936], [1.585, 4.762, 9.925], [1.586, 7.938, 9.929], [-1.585, 1.586, 9.926], [-6.35, 6.347, 9.98], [-6.348, 9.521, 9.966], [-6.348, 12.699, 9.961], [-3.176, 3.175, 9.956], [-3.177, 6.348, 9.965], [-3.175, 9.52, 9.958], [-3.174, 12.699, 9.969], [0.004, 0.0, 9.969], [0.004, 3.175, 9.957], [0.0, 6.351, 9.955], [0.001, 9.523, 9.954], [-6.349, 6.348, 12.176], [-6.349, 9.527, 12.139], [-6.366, 12.687, 12.126], [-3.16, 3.166, 12.126], [-3.169, 6.342, 12.14], [-3.162, 9.529, 12.125], [-3.172, 12.691, 12.146], [-9.529, 6.355, 12.148], [-0.007, 3.19, 12.127], [-0.002, 6.351, 12.135], [0.002, 9.524, 12.133], [-4.771, 7.926, 12.172], [-4.758, 11.103, 12.143], [-4.758, 14.284, 12.181], [-1.584, 4.762, 12.138], [-1.587, 7.934, 12.143], [-1.58, 11.103, 12.139], [-4.763, 4.764, 12.178], [-7.928, 7.937, 12.178], [1.584, 4.771, 12.146], [1.579, 7.944, 12.145], [-1.582, 1.597, 12.137], [-1.553, 7.906, 14.573], [-1.51, 4.777, 14.624], [1.531, 11.114, 14.596], [-1.6, 11.029, 14.583], [-4.539, 8.123, 14.565], [-4.508, 4.478, 14.604], [-5.042, 14.042, 14.573], [-4.749, 11.093, 14.592], [-6.372, 6.293, 15.836], [-8.006, 14.338, 14.592], [-7.904, 11.21, 14.637], [-8.165, 8.208, 14.613], [0.233, 5.445, 17.748], [-0.922, 2.311, 17.675], [1.246, 8.602, 17.708], [-1.769, 7.9, 17.704], [-2.907, 4.786, 17.745], [-0.837, 11.028, 17.688], [-3.994, 10.466, 17.705], [-4.747, 7.457, 17.966], [-2.812, 13.48, 17.849], [-6.15, 12.625, 17.77], [-7.249, 9.439, 17.717], [-8.476, 6.202, 17.885], [1.969, 7.219, 20.482], [0.911, 4.044, 20.482], [3.027, 10.393, 20.482], [-0.147, 9.6, 20.482], [-1.206, 6.425, 20.482], [-2.264, 3.251, 20.482], [-2.264, 11.98, 20.482], [-3.322, 8.806, 20.482], [-4.38, 5.632, 20.482], [-4.38, 14.361, 20.482], [-5.438, 11.187, 20.482], [-6.496, 8.012, 20.482], [0.068, 7.619, 23.181], [-0.99, 4.445, 23.181], [1.126, 10.794, 23.181], [-2.048, 10.0, 23.181], [-3.106, 6.826, 23.181], [-0.99, 13.174, 23.181], [-4.164, 12.381, 23.181], [-5.222, 9.207, 23.181], [-6.28, 6.032, 23.181], [-6.28, 14.762, 23.181], [-7.338, 11.587, 23.181], [-8.397, 8.413, 23.181]]}, "work_of_adhesion_is_capped": "The calculated work to part is larger than the metal's own work of cohesion, so the work of adhesion is the latter. The work to part is the interface's, and a margin of under about 0.1 J/m² doesn't settle which would break first.", "notes_on_the_results": {"known_limit": "The size of a negative barrier is unsure. Such a value says only that this method finds no barrier, with r²SCAN+rVV10's Fermi level above even HSE06's bulk conduction edge. Electrons can then enter the ceramic and bend its bands over 1 to 3 nm, so the value depends on the depth at which it's read, which here is the middle of a thin slab. On TiO₂ and titanates, and less so on NaTaO₃ and WO₃, a negative value may come more from the line-up than from bending, as it depends on which atoms place the edge. Which atoms place the edge correctly wasn't established.", "warnings": ["The first layer's atoms have moved sideways against one another by 1.1 Å in rms, so that layer has turned or rearranged under the rest of the film, and the results are for that structure. In PET-MAD this placing takes 0.71 J/m² to part, against a median of 0.70 for all 16.", "With so narrow a gap in HSE06, the slab probably has next to none in r²SCAN, so the barrier means little."]}, "run_times": ["search of a film's placings with PET-MAD (136 atoms): 132 s on 16 vCPUs (Intel Xeon).", "r²SCAN+rVV10 relaxation of a slab, 5 runs (48 to 136 atoms): 54 to 427 s each on 16 vCPUs (AMD EPYC, Intel Xeon).", "r²SCAN+rVV10 levels of a slab (136 atoms): 91 s on 16 vCPUs (AMD EPYC)."]}